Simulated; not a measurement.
{"formula": "Sc4IrPd2Ag", "space_group": "R-3m", "property": "Mössbauer parameters", "of": {"nucleus": "193Ir"}, "method": {"name": "r²SCAN", "program": "dft", "known_error": "These runs use's own PAW data, which differ from the ground state's."}, "notes": ["Spin–orbit coupling is left out, which can move the gradients at and beside Ir. In our tests it moved some heavy elements' by next to nothing, and Bi's in Bi₂Se₃ by over half."], "values": {"sites": {"Ir": {"isomer_shift_mm_per_s": 2.01, "quadrupole_splitting_mm_per_s": 0.82, "Vzz_1e21_V_per_m2": 5.29, "asymmetry": 0, "Vzz_axis": "along c (towards a neighbouring Sc)"}}}, "structure": {"cell": {"a": 4.661, "c": 22.995}, "sites": [["Sc", "6c", 0, 0, 0.1198], ["Sc", "6c", 0, 0, 0.371], ["Ir", "3a", 0, 0, 0], ["Pd", "6c", 0, 0, 0.2501], ["Ag", "3b", 0, 0, 0.5]], "relaxed_in": "r²SCAN", "starting_structure": "a calculated one from the Alexandria database"}, "ground_state": {"method": "r²SCAN", "program": "dft", "energy_above_hull_meV_per_atom": 6, "magnetic_order": "none"}, "notes_on_the_results": {"notes": ["The parameters are for atoms at rest. Velocities are for the γ ray of 73 keV. The splitting has the sign of eQVzz, for the ground level's tabulated quadrupole moment Q of +751 mb (Stone, IAEA, INDC(NDS)-0833, 2021).", "By Löwdin's projections in the DFT code, Ir's d orbitals hold 8.16 electrons, and dxy + dx²−y² − (dxz + dyz)/2 − dz² is +0.03, with z along the axis of Vzz. These counts move charge from anions to cations, so they compare only between sites with like neighbours, and to about 0.03 electron. A positive imbalance makes Vzz more positive, but uneven p orbitals, which aren't counted, often outweigh it.", "The isomer shift is against Ir metal, from the density at the nucleus by a straight line that is fitted to the measured shifts of 7 sites. So few sites make the known error itself unsure, and five of them are complex ions, which we calculated in salts of our own choice."]}, "run_times": {"this_property": ["r²SCAN single point with electric field gradients (8 atoms, 2,916 k-points): 2.7 min on 4 vCPUs (Intel Xeon).", "r²SCAN single point with electric field gradients on a coarser k-mesh as a check (8 atoms, 1,372 k-points): 24 s on 4 vCPUs (Intel Xeon).", "r²SCAN single point (8 atoms, 784 k-points): 23 s on 4 vCPUs (AMD EPYC).", "Together these used 14 vCPU-minutes."]}}